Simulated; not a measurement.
{"fragment": "RuO4", "formula": "RuO4", "face": "RuAl(110)", "about": "Part of a network of reactions for the thermal atomic layer deposition of RuAl on itself. The slab was cut from the crystal at rev-vdW-DF2's lattice (a = 2.993 Å), and is 6.3 Å thick, with its lowest 50% of atoms held and Al and Ru outermost. In rev-vdW-DF2 its surface energy is 42% above that of the lowest face that was tried, (100), at chemical potentials midway between those of the film's equilibria with its two neighbouring solids. In rev-vdW-DF2's tests of this slab with Cl, CO and an adatom, a finer k-mesh than the energies' moved an energy of adsorption by up to 0.007 eV (0.4%), a wider cell (where the site was the same) by 0.01 eV (0.6%), and more held layers by 0.05 eV (2.7%), where the percentages are of those energies' mean size. The clean slab has no moment in rev-vdW-DF2, but r²SCAN+rVV10 has a magnetic state that is 1 meV an atom lower, which isn't used.", "method": "Plane-wave PAW DFT. rev-vdW-DF2 made the structures and vibrations, from starts that learned potentials proposed, and r²SCAN+rVV10, optB88-vdW and RPBE are single points on those structures. optB88-vdW is close kin to rev-vdW-DF2, so their agreement shows little, and RPBE has no dispersion, so it binds large fragments too weakly. A star marks what is adsorbed. Each fragment is alone in its cell on a clean face, where a film that grows is crowded and rough. Energies are electronic, with no zero-point energy unless they say so. The slab is Al32Ru32, with its lowest 32 atoms held, in a cell of 1.01 nm² by 22.5 Å, with a dipole correction. Its k-mesh is 2×2 shifted for structures and 3×3 for energies, which are extrapolated from a Gaussian smearing of 0.2 eV. Each energy had a search for lower electronic states. rev-vdW-DF2's also tested for a magnet, and the other methods have spin only where it found one. Free molecules and solids were relaxed in rev-vdW-DF2 too, in cells and meshes of their own, and each method has one cutoff for them and the slab. Atoms count as bonded within 1.22 times the sum of their covalent radii plus 0.1 Å, and hollows of different stacking aren't told apart. Wavenumbers are with the slab held still, so by the reduced mass the stretch of a bond to one of its atoms is too low, by up to about half where that atom is much the lighter.", "search": "The learned potential PET-MAD relaxed 112 starts, which were made by bringing the free molecule down onto the face, and as that could put its centre on the slab, 72 more that were docked. It then tried 96 changes to the lowest. Another learned potential relaxed 144 more starts. DFT relaxed 3 of the proposed structures.", "known_errors": ["Against 9 binding energies of H, O and small molecules on Ru, Rh and Ir, derived from measurements, the mean absolute error was 0.33 eV (29% of the mean size) in rev-vdW-DF2, 0.49 (43%) in r²SCAN+rVV10, 0.33 (29%) in optB88-vdW and 0.29 (25%) in RPBE. In rev-vdW-DF2, all of them were too strong. RPBE's error is mostly that of NH₃ and two alkanes, which it binds too weakly or not at all. In rev-vdW-DF2, 7 differences between them of over 0.2 eV (0.61 on average) were 25% off, and 100% had the right sign. So rev-vdW-DF2 missed our pass mark (0.2 eV and 25%, with differences under 50% off and 85% right in sign). Trends between faces are barely tested. No measured case had a halogen, a precursor or a large ligand, or was on Mo or a compound.", "In all 26 whole reactions that were checked against tabulated enthalpies (of metal halides, carbonyls and RuO₄), all four methods put the way from the gaseous precursor to the film too far uphill, by a mean 1.6 to 1.9 eV a molecule (47% to 57% of the mean size). Their spread doesn't show this error, and how it's shared among the steps is unknown.", "A random 75 early fragments were searched again, about three times as hard and from another seed. In rev-vdW-DF2 that found a state over 0.1 eV lower (3% of a mean formation energy) in 6 of them, by at most 0.8 eV. The larger ones among them had had about 50 to 65 starts on PET-MAD, where later ones have 112."], "first_starts_that_became_something_else_on_PET-MAD": {"RuO3* + O*": 38, "RuO2* + 2 O*": 8}, "adsorption_energy_eV": {"reaction": "RuO4(g) → RuO4*", "rev-vdW-DF2": -6.36, "r²SCAN+rVV10": -7.05, "optB88-vdW": -6.66, "RPBE": -4.11, "range": "2.94 eV, 49% of their mean size (0.69 eV without RPBE)", "signs": "agree"}, "formation_energy_eV": {"reaction": "Ru(solid) + 4 H2O(g) → RuO4* + 4 H2(g)", "rev-vdW-DF2": 0.05, "r²SCAN+rVV10": 0.13, "optB88-vdW": -0.57, "RPBE": 1.87, "range": "2.44 eV, 373% of their mean size (0.70 eV without RPBE)", "signs": "differ"}, "desorption": {"about": "Whole, by detailed balance with an ideal gas, assuming that every collision sticks with no barrier, on 15 sites a nm². It may react sooner. The adsorbate's atoms vibrate harmonically on a rigid slab, with imaginary modes and those under 50 cm⁻¹ raised to that, which understates the entropy of what is loosely bound.", "°C": [200, 300, 400], "rev-vdW-DF2_zero_point_change_on_adsorbing_eV": -0.03, "free_energy_of_adsorption_at_10_Pa_eV": {"rev-vdW-DF2": [-5.03, -4.76, -4.49], "r²SCAN+rVV10": [-5.73, -5.45, -5.18], "optB88-vdW": [-5.33, -5.06, -4.79], "RPBE": [-2.79, -2.51, -2.24]}, "log10_rate_constant_per_s": {"rev-vdW-DF2": [-49.8, -38.1, -29.9], "r²SCAN+rVV10": [-57.2, -44.2, -35.1], "optB88-vdW": [-53.0, -40.7, -32.1], "RPBE": [-25.9, -18.3, -13.1], "range": [31.3, 25.9, 22.0], "range_without_RPBE": [7.4, 6.1, 5.2]}}, "in_rev-vdW-DF2": {"bonded": "Ru to 2 Al and 2 Ru; O to 2 Al and 1 Ru (×4)", "bonds_to_the_slab_Å": {"Ru1–Ru(s)": [2.44, 2.44], "Ru1–Al(s)": [2.81, 2.81], "O2–Al(s)": [1.9, 1.91], "O2–Ru(s)": [2.26], "O3–Al(s)": [1.9, 1.91], "O3–Ru(s)": [2.26], "O4–Al(s)": [1.9, 1.91], "O4–Ru(s)": [2.26], "O5–Al(s)": [1.9, 1.91], "O5–Ru(s)": [2.26]}, "own_bonds_Å": {"Ru1–O2": 2.15, "Ru1–O3": 2.15, "Ru1–O4": 2.15, "Ru1–O5": 2.15}, "bader_charge_e": -4.72, "bader_charges_e": {"Ru1": 0.85, "O2": -1.39, "O3": -1.39, "O4": -1.39, "O5": -1.39}, "work_function_eV": {"clean": 4.91, "with_it": 4.88}, "d_band_centre_of_the_bonded_atoms_when_clean_eV": -0.83, "largest_move_of_a_slab_atom_Å": 0.36, "wavenumbers_cm-1": "123 166 207 275 280 314 328 378 386 386 401 410 414 453 487", "poses_and_their_eV_above_it_on_the_structures_mesh": [["Ru to 2 Al and 2 Ru; O to 2 Al and 1 Ru (×4)", 0.0], ["Ru to 1 Al and 2 Ru; O to 1 Al and 2 Ru (×2); O to 1 Al and 1 Ru (×2)", 0.53], ["Ru to 2 Al and 1 Ru; O to 2 Al and 1 Ru (×2); O to 1 Al and 1 Ru (×2)", 0.64]], "structure_Å": "Ru1 0.00 0.00 1.71; O2 2.11 0.15 1.34; O3 -0.56 2.04 1.34; O4 0.56 -2.04 1.34; O5 -2.11 -0.15 1.34; Al(s) 1.95 -1.38 0.23; Al(s) -1.95 1.38 0.23; Ru(s) 0.87 1.23 -0.21; Ru(s) -0.87 -1.23 -0.21; Al(s) 3.36 1.09 0.26; Al(s) -0.09 3.54 0.26; Al(s) 0.09 -3.54 0.26; Al(s) -3.37 -1.09 0.26"}, "run_times": ["a search for a fragment's poses with the learned potential PET-MAD (69 atoms): 732 s on 16 vCPUs (AMD EPYC).", "relaxations with a learned potential, and not DFT (69 atoms): 34 s on one shared H100.", "rev-vdW-DF2 relaxation of a slab, 4 runs (64 to 69 atoms): 22 to 264 s each on 16 vCPUs (AMD EPYC, Intel Xeon).", "rev-vdW-DF2 single point on a slab, with a search for lower electronic states, 3 runs (64 to 69 atoms): 40 to 566 s each on 16 vCPUs (Intel Xeon).", "r²SCAN+rVV10 single point on a slab, with a search for lower electronic states, 2 runs (64 to 69 atoms): 60 to 86 s each on 16 vCPUs (AMD EPYC).", "optB88-vdW single point on a slab, with a search for lower electronic states, 2 runs (64 to 69 atoms): 48 to 61 s each on 16 vCPUs (Intel Xeon).", "RPBE single point on a slab, with a search for lower electronic states, 2 runs (64 to 69 atoms): 22 to 25 s each on 16 vCPUs (AMD EPYC, Intel Xeon).", "rev-vdW-DF2 force constants of an adsorbate by finite differences in the DFT code (69 atoms): 320 s on 16 vCPUs (AMD EPYC)."]}